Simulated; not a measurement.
{"formula": "PrPtAl", "space_group": "Pnma", "property": "optical response and colour of a metal", "method": {"name": "r²SCAN", "program": "our DFT code", "known_error": "In our tests on 21 metals, its reflectance near 633 nm missed the measured one by 4 percentage points in the median, but by 19 to 28 in copper, TiN and AuAl₂, and in an earlier test by 38 in VN."}, "notes": ["The spectrum is that of independent particles, without local fields or spin–orbit coupling. The free electrons' damping isn't calculated, but taken as 0.1 eV. The transitions between bands are smeared by 0.1 eV, and their lifetimes, which would smooth peaks and dips, are left out.", "A reflectance is a flat surface's at normal incidence, and the colour is that of its mirror reflection in daylight. They and ε are means over polarisations. The film is free-standing and has that mean ε, and the sunlight is AM1.5G. The sphere is far smaller than the wavelength, and a value for a range is a mean over photon energy.", "The 4f electrons of Pr are held in the core, so every transition from or to them is missing.", "The lowest plasmon is taken as the first energy at which ε₁ rises through zero with an ε₂ under 2, or under 5 if that zero is sharp. The strongest peak of energy loss can lie far higher. Over 8 eV ε₁ often grazes zero, so the plasmon can be many eV wide, and another zero could have counted. Its energy hasn't been tested against measurement.", "The remaining notes are on the crystal's structure and ground state.", "Pr is calculated as trivalent, with its 4f electrons held in the core, so their moment and levels are left out. Its PAW file is pslibrary's, regenerated with an added f projector that was set by agreement with VASP.", "The ground state's values with spin–orbit coupling are our DFT code's without it, plus the changes that VASP finds in r²SCAN, since our DFT code can't add it with our PAW files that hold 4f electrons in the core."], "caution": "The crystal's structure or ground state is in some doubt; see the notes after the results.", "structure": {"cell": {"a": 7.227, "b": 4.519, "c": 7.821}, "sites": [["Pr", "4c", 0.031, 0.25, 0.1803], ["Pt", "4c", 0.2864, 0.25, 0.8873], ["Al", "4c", 0.1428, 0.25, 0.5669]], "relaxed_in": "r²SCAN", "starting_structure": "a calculated one from the Materials Project"}, "values": {"unscreened_plasma_energy_of_free_electrons_eV": 3.16, "least_unscreened_plasma_energy_over_polarisations_eV": 2.56, "polarisation_of_plasmon_and_onset": "along b", "lowest_plasmon_eV": 14.12, "interband_onset_eV": null, "reflectance_percent": {"450 nm": 48, "550 nm": 52, "633 nm": 56, "650 nm": 57}, "permittivity_at_633_nm": {"ε1": -2.6, "ε2": 16}, "interband_ε2": {"0.5 eV": 65, "0.75 eV": 61, "1 eV": 46, "1.25 eV": 37, "1.5 eV": 24, "2 eV": 16, "3 eV": 9.1, "5 eV": 8.8}, "plasmonic_quality_−ε1/ε2_at_633_nm": 0.16, "colour_CIELAB": {"L*": 78, "a*": 0, "b*": 5, "C*": 5}, "sunlight_absorbed_by_an_opaque_piece_percent": 40, "daylight_through_a_10_nm_film_percent": 28, "width_of_hyperbolic_range_eV": 0.0, "absorption_of_a_small_sphere_in_water_um2_per_um3": {"400 to 700 nm": 21, "700 to 1350 nm": 4.8}, "mean_interband_ε2_from_800_to_2500_nm": 47}, "ground_state": {"method": "r²SCAN", "program": "our DFT code", "energy_above_hull_meV_per_atom": 0, "magnetic_order_without_4f_moments": "none"}, "notes_on_the_results": {"notes": ["The free electrons' plasma energy is 3.16 eV (3.2 along a, 3.6 along b and 2.6 along c). The plasmon is given for light polarised along b, where the crystal conducts best. That polarisation's ε₁ first rises through zero at 2.64 eV, but with an ε₂ of 8.7 that is too damped to count as a plasmon. The lowest zero that is sharp, or has little loss, is the plasmon at 14.12 eV.", "Up to 8 eV, the mean ε₂ of the transitions between bands has a local peak of 11 at 3.8 eV. For light polarised along b, the ε₂ of the transitions between bands is already over 1 at 0.3 eV, the lowest energy that is looked at, so no onset is given. A clear window, in which it stays under 1 just above the plasmon, is looked for only where the plasmon lies under 5 eV.", "At 633 nm, by axis, ε is −6.2 + 16i along a, −5.7 + 11i along b and 4.1 + 22i along c. Depending on the polarisation, it reflects 59% along a, 57% along b and 53% along c, a contrast of 7 points by the unrounded values.", "The absorption of a small sphere of it in water has no strong, clear peak between 0.5 and 5 eV, but rises to 55 μm² per μm³ by 5 eV. The sphere's plasmon needs ε₁ near −3.5 and a small ε₂.", "From 2.64 eV to 3.71 eV, ε₁ is negative for one polarisation and positive for another, and that is the widest of several such stretches. But to count as hyperbolic it has to be larger in size than ε₂ in both, and no such range is 0.05 eV wide. Within that stretch it comes nearest at 3.14 eV, where ε is 2.3 + 7.2i along a, 1.0 + 10i along b and −3.2 + 9.6i along c.", "The remaining notes are on the crystal's structure and ground state.", "Learned potentials relaxed some other structures of this formula and put them higher, and DFT didn't calculate them, so one may still be lower."]}, "run_times": {"this_property": ["Our DFT code, r²SCAN single point with independent-particle optics (12 atoms, 224 k-points, 113 empty bands): 46 min on 4 vCPUs (AMD EPYC)."]}}